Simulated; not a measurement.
{"formula": "AgIn6Ga3", "space_group": "P2_1/c", "property": "orbital make-up of the electronic states", "method": {"name": "r²SCAN, with Löwdin's projections of the states", "program": "our DFT code", "known_error": "In our tests on 61 crystals, our DFT code and VASP agreed within 0.05 eV on a centre and 1 point on a share nine times in ten, but another choice of orbitals often changes a share by 10 to 60% of itself, and typically moves a centre by 0.1 eV, or by 0.3 for an early metal's d and 0.7 for a metal's p."}, "notes": ["Our DFT code projects the states on free atoms' orbitals, made orthogonal by Löwdin's method, and our own script averages over energy, so counts and shares are approximate.", "A shell's centre is the mean energy of the middle 80% of its filled states, over all its element's atoms, and its marks are the means around their 10% and 90% points. Its count includes its share of the bonds, so a formally empty shell has one too.", "Energies are from the Fermi level, and states are counted down to −12 eV, or −17 for In 5s, In 5p, Ga 4s and Ga 4p. A shell may have gaps between its marks, so its centre is a mean and needn't be a level. Weight in a distant band can pull a mark far out, and the centre too.", "Densities of states are of both spins, and are converged to about 5%, except beside narrow peaks and in dips. Those at the Fermi level are averaged over about 0.1 eV, so beside a steep edge they take in its tail.", "The rest of the states lies in shells that aren't named, such as most elements' outer s, or in no orbital, as between the atoms. Most metals' empty p shells aren't projected on, so their neighbours' counts and shares take in part of that weight.", "These states are calculated without spin–orbit coupling, which would split In 5p."], "caution": "The crystal's structure or ground state is in some doubt; see the notes after the results.", "values": {"filled_shells": {"Ag 4d": {"electrons_per_atom": 9.7, "centre_eV": -5.46, "lower_mark_eV": -6.1, "upper_mark_eV": -4.4}, "In 5s": {"electrons_per_atom": 1.2, "centre_eV": -4.88, "lower_mark_eV": -8.6, "upper_mark_eV": -1.2}, "In 5p": {"electrons_per_atom": 1.7, "centre_eV": -3.51, "lower_mark_eV": -8.2, "upper_mark_eV": -0.5}, "Ga 4s": {"electrons_per_atom": 1.2, "centre_eV": -5.85, "lower_mark_eV": -9.4, "upper_mark_eV": -1.5}, "Ga 4p": {"electrons_per_atom": 2.1, "centre_eV": -3.57, "lower_mark_eV": -7.8, "upper_mark_eV": -0.6}}, "states_at_the_fermi_level_per_eV_per_atom": 0.39, "mean_states_per_eV_per_atom_in_ranges_from_the_fermi_level": {"−1.5 to 0 eV": 0.41, "−0.3 to 0 eV": 0.4, "0 to 0.3 eV": 0.38, "0 to 1.5 eV": 0.41}, "shares_at_the_fermi_level_percent": {"In 5p": 49, "Ga 4p": 23, "In 5s": 16, "Ga 4s": 7, "Ag 4d": 1, "the rest": 4}, "states_at_the_fermi_level_per_eV_per_atom_of_its_element": {"Ag 4d": 0.052, "In 5s": 0.11, "In 5p": 0.31, "Ga 4s": 0.094, "Ga 4p": 0.29}}, "structure": {"cell": {"a": 7.463, "b": 6.639, "c": 11.939, "beta": 127.63}, "sites": [["Ag", "2a", 0, 0, 0], ["In", "4e", 0.0737, 0.1237, 0.2518], ["In", "4e", 0.225, 0.117, 0.5849], ["In", "4e", 0.4328, 0.6154, 0.5809], ["Ga", "2d", 0.5, 0, 0.5], ["Ga", "4e", 0.2898, 0.7538, 0.7539]], "relaxed_in": "r²SCAN", "starting_structure": "a calculated one from the Alexandria database"}, "ground_state": {"method": "r²SCAN", "program": "our DFT code", "energy_above_hull_meV_per_atom": 59, "magnetic_order": "none"}, "notes_on_the_results": {"notes": ["Within 1.5 eV of the Fermi level the density of states, per eV and atom and averaged over about 0.1 eV, is highest (0.45) at −1.30 eV. Within 1.5 eV of the Fermi level it is lowest (0.36) at −0.50 eV.", "The remaining notes are on the crystal's structure and ground state.", "The crystal's relaxation moved far from the starting structure."]}, "run_times": {"this_property": ["Our DFT code, r²SCAN single point with density of states (20 atoms, 120 k-points, 630-point k-mesh for the density of states): 4.9 min on 16 vCPUs (Intel Xeon)."]}}